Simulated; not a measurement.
{"formula": "MgHgSi2As4", "space_group": "I-4", "property": "large polarons", "method": {"name": "r²SCAN, by Fröhlich's model and Feynman's solution of it, from the band masses, the Born charges and the vibrations at Γ", "program": "dft", "known_error": "In our tests on six simple semiconductors and halides, the electrons' coupling lay within 20% of the value that follows from measurements in five (listed by Devreese, arXiv:cond-mat/0004497) and was half of it in CuCl (whose measured phonon we took from memory), and holes, edges of d or f bands and compounds of Pb, Bi or Po weren't tested."}, "notes": ["Spin–orbit coupling is left out. Where an edge is made of the levels of Hg or As, other than s levels, it can change that carrier's mass severalfold, and the other values change with the mass.", "Masses are in electron masses, at the polar phonons' energy from each band edge, and α is the Fröhlich coupling. The model leaves out short-range forces, which can trap a carrier whatever its α.", "Here k is in the reciprocal vectors of the cell that is given."], "caution": "Some of these results are doubtful; see the notes after them.", "structure": {"cell": {"a": 5.901, "c": 10.878}, "sites": [["Mg", "2a", 0, 0, 0], ["Hg", "2c", 0, 0.5, 0.25], ["Si", "2b", 0, 0, 0.5], ["Si", "2d", 0, 0.5, 0.75], ["As", "8g", 0.2115, 0.2543, 0.6225]], "relaxed_in": "r²SCAN", "starting_structure": "a calculated one from the Open Quantum Materials Database"}, "values": {"electron_frohlich_coupling": null, "electron_polaron_binding_meV": null, "electron_polaron_mass_m_e": null, "hole_frohlich_coupling": null, "hole_polaron_binding_meV": null, "hole_polaron_mass_m_e": null, "mean_longitudinal_polar_phonon_meV": null}, "ground_state": {"method": "r²SCAN", "program": "dft", "energy_above_hull_meV_per_atom": 17, "magnetic_order": "none"}, "notes_on_the_results": {"notes": ["A polar vibration is so soft that the coupling depends on small errors in the forces. The lowest polar one lies at 48 cm⁻¹, and its kinetic energy is 44% As and 43% Hg. Adding (2.5 meV)² to the square of each vibration's energy changes the coupling by more than our limit of 8%.", "ε∞ is 11.53 and ε₀ is 14.9, and 1/ε∞ − 1/ε₀, as a mean over directions, is 0.0196. The longitudinal polar modes that screen most lie between 6 and 50 meV. One mean stands for them only roughly. Of all this, only ε∞ counts as a value.", "Electrons, at Γ: the conductivity mass is 0.10, and α uses ⟨√m⟩² = 0.10. Summed over the polar modes, α is 0.17, and with a mean phonon of 21 meV the length √(ħ/2mω) is 41.6 Å. The polaron is bound by 3.7 meV, and its mass is 0.10. Another valley at the zone-boundary point k = (0.5, 0.5, 0), 0.15 eV further from the gap, is left out. None of these numbers for the electrons counts as a value, since they rest on that soft vibration.", "Holes, at Γ: the conductivity mass is 0.26, and α uses ⟨√m⟩² = 0.32. Summed over the polar modes, α is 0.31, and with a mean phonon of 21 meV the length √(ħ/2mω) is 23.9 Å. The polaron is bound by 6.5 meV, and its mass is 0.28. With the band's anisotropy, the coupling is taken to add to the polaron's mass as α = 0.38 would in a round band. By direction and band, the masses run from about 0.11 to 0.58 or more, so one mass stands for them only roughly. Another valley at a point near k = (0.06, 0.6, 0), 0.15 eV further from the gap, is left out. None of these numbers for the holes counts as a value, since they rest on that soft vibration.", "With so narrow a calculated gap, ε∞ and a light band's mass can be far off, and the polarons' values with them.", "The remaining notes are on the crystal's structure and ground state.", "Without spin–orbit coupling, a narrow gap in r²SCAN of a compound of Sb, Te, Hg or Tl can be too wide as well as too narrow."]}, "run_times": {"this_property": ["r²SCAN DFPT Γ-point phonons, permittivity and Born charges with their ground state (8 atoms, 128 k-points, 9×9×9 k-mesh for the density and further k-points of its own for the field's response): 1.9 min on 16 vCPUs (AMD EPYC).", "r²SCAN single point with band energies, 7 runs (8 atoms, 4×4×4 k-mesh): from 8 s (bands at 5 k-points) to 25 s (bands at 15 k-points) on 4 vCPUs, summing to 98 s.", "Together these used 37 vCPU-minutes."]}}